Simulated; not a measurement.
{"formula": "Na2AgAlP2", "space_group": "Ibam", "property": "Bader charges", "method": {"name": "r²SCAN, with Bader's analysis of the density", "program": "our DFT code", "known_error": "In our tests on over 100 crystals, our DFT code's and VASP's mean charges of an element differed by 0.01 e in the median, and by about 0.3 e at most, in perchlorates, where our DFT code's match a calculation with all the electrons."}, "notes": ["A Bader charge is not an oxidation state: in a salt it's usually smaller, and in an alloy it also counts how the atoms share the space.", "Our own script averages the atoms' charges, and gives any maximum of the density on a bond between two like atoms of a non-metal or metalloid to those atoms.", "The remaining notes are on the crystal's structure and ground state.", "The gap in r²SCAN is typically 20 to 30% too narrow, by our tests."], "caution": "The crystal's structure or ground state is in some doubt; see the notes after the results.", "structure": {"cell": {"a": 5.785, "b": 13.706, "c": 5.934}, "sites": [["Na", "8j", 0.2167, 0.178, 0], ["Ag", "4a", 0, 0, 0.25], ["Al", "4b", 0.5, 0, 0.25], ["P", "8j", 0.2079, 0.3918, 0]], "relaxed_in": "r²SCAN", "starting_structure": "a calculated one, made by putting other elements into a structure from the Materials Project or the Crystallography Open Database and relaxing it with the learned potential PET-OMat"}, "values": {"mean_charges_e": {"Na": 0.83, "Ag": -0.02, "Al": 2.15, "P": -1.9}, "mean_basin_volumes_Å3": {"Na": 9.9, "Ag": 20.2, "Al": 6.0, "P": 35.8}}, "ground_state": {"method": "r²SCAN", "program": "our DFT code", "energy_above_hull_meV_per_atom": 0, "magnetic_order": "none"}, "notes_on_the_results": {"notes": ["The remaining notes are on the crystal's structure and ground state.", "Learned potentials relaxed some other structures of this formula and put them higher, and DFT didn't calculate them, so one may still be lower."]}, "run_times": {"this_property": ["Our DFT code, r²SCAN single point with Bader charges (12 atoms, 160 k-points): 14 s on 4 vCPUs (Intel Xeon)."]}}